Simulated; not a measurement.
{"formula": "EuCuGa2", "space_group": "Cmcm", "property": "plasma frequency and Fermi velocity", "method": {"name": "r²SCAN", "program": "The DFT code and BoltzTraP2 26.3.1", "known_error": "In our tests on 28 metals, its plasma frequencies missed the measured ones by 13% in the median and were mostly too high, most of all in the magnets Fe and FeSn, at 1.7 and 2.6 times the measured."}, "notes": ["BoltzTraP2 interpolated the bands from 3895 irreducible k-points. The sums over the Fermi surface are at 300 K, without spin–orbit coupling, averaged over magnetic domains. The plasma frequency is Drude's, unscreened. All electrons are taken to have one mean free path λ, which isn't calculated. Correlations that make electrons heavier are left out.", "These are the figures of the magnetic order that is given, and can change much with that order.", "The remaining notes are on the crystal's structure and ground state.", "r²SCAN puts Eu's filled 4f levels too high, which narrows the gap of a compound of divalent Eu or closes it, and its volume can be 5% too small.", "r²SCAN can choose the wrong magnetic order in a metal."], "structure": {"cell": {"a": 4.063, "b": 11.243, "c": 6.879}, "sites": [["Eu", "4c", 0, 0.0541, 0.25], ["Cu", "4c", 0, 0.7776, 0.25], ["Ga", "8f", 0, 0.3358, 0.0589]], "relaxed_in": "r²SCAN", "starting_structure": "a calculated one from the Alexandria database"}, "values": {"plasma_frequency_eV": 3.38, "rms_fermi_velocity_1e5_m_per_s": 4.32, "resistivity_times_mean_free_path_1e-16_ohm_m2": 19.8, "lowest_plasma_frequency_eV": 3.01, "highest_plasma_frequency_eV": 3.68, "resistivity_times_mean_free_path_along_best_axis_1e-16_ohm_m2": 18.2, "resistivity_times_mean_free_path_along_worst_axis_1e-16_ohm_m2": 21.3}, "ground_state": {"method": "r²SCAN", "program": "dft", "energy_above_hull_meV_per_atom": 24, "magnetic_order": "antiferromagnetic"}, "notes_on_the_results": {"notes": ["The plasma frequency is 3.68 eV along c, 3.42 along a and 3.01 along b, with a root mean square of 3.38. On their own k-mesh, these sums have 0.46 states per eV and atom at the Fermi level.", "The resistivity times λ is 18.2 × 10⁻¹⁶ Ω m² along c, 20.1 along a and 21.3 along b, with a harmonic mean of 19.8."]}, "run_times": {"this_property": ["r²SCAN single point with band energies, 22 runs (16 atoms, 336 k-points, spin-polarised): from 63 s to 4.4 min (both of those: bands at 390 k-points) on 16 vCPUs, summing to 50 min.", "BoltzTraP2, band interpolation and Boltzmann transport, 4 runs (16 atoms, 40 bands): from 7 s (77 irreducible k-points) to 25 s (1,418 irreducible k-points) on 4 vCPUs (AMD EPYC), summing to 53 s.", "BoltzTraP2, band interpolation and Boltzmann transport (16 atoms, 40 bands, 3,895 irreducible k-points): 58 s on 32 vCPUs (Intel Xeon).", "Together these used 14 vCPU-hours."]}}